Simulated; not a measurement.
{"formula": "SrYNiO4", "space_group": "I4mm", "property": "magnetic ground state among collinear orders", "method": {"name": "r²SCAN+U (U = 2.4 eV on Ni)", "program": "dft", "known_error": "On oxides and halides with a U in our tests, it told rightly whether a magnet has a net moment or is an antiferromagnet in 158 of 184, missed measured ordered moments by 0.3 μB on average, and gave an order to 10 of 11 that really have none. Its competing phases and elements may have used any of our builds. Put on one zero, their energies agreed within 0.13 meV per atom in nine of ten, but about one magnetic run in fifty ended in another state."}, "notes": ["The moments are spins alone, and a site's is that within a sphere whose radius is about 0.4 of its atom's shortest bond.", "A label such as O2 counts that element's sites, in the structure's order.", "The polarisation is averaged over about 0.1 eV."], "caution": "Some of these results are doubtful; see the notes after them.", "structure": {"cell": {"a": 3.75, "c": 12.083}, "sites": [["Sr", "2a", 0, 0, 0], ["Y", "2a", 0, 0, 0.2801], ["Ni", "2a", 0, 0, 0.6404], ["O", "2a", 0, 0, 0.4653], ["O", "2a", 0, 0, 0.8047], ["O", "4b", 0, 0.5, 0.1548]], "relaxed_in": "r²SCAN+U (U = 2.4 eV on Ni)", "starting_structure": "a guess, made by putting other elements into another crystal's structure, and relaxing or resizing it with learned potentials"}, "values": {"magnetic_order": "ferromagnetic", "kind_of_order_is_decided_in_this_method": false, "net_moment_μB_per_formula_unit": 1.0, "magnetisation_T": 0.14, "site_moments_μB": {"Ni": 1.14, "O2": -0.06, "O3": -0.06}, "spin_polarisation_at_fermi_level_percent": 100, "whole_band_gap_of_the_insulating_spin_eV": 2.59, "list_of_orders": [{"order": "parallel spins", "energy_meV_per_magnetic_atom": 0}, {"order": "spins opposed in none of the Ni–Ni pairs at 3.75 Å and all at 6.60 Å", "energy_meV_per_magnetic_atom": 1.5}, {"order": "spins opposed in 1/4 of the Ni–Ni pairs at 3.75 Å and 1/4 at 6.60 Å", "energy_meV_per_magnetic_atom": 39}, {"order": "spins opposed in half of the Ni–Ni pairs at 3.75 Å and half at 6.60 Å", "energy_meV_per_magnetic_atom": 156}, {"order": "spins opposed in all of the Ni–Ni pairs at 3.75 Å and half at 6.60 Å (0.8 μB on Ni)", "energy_meV_per_magnetic_atom": 322}]}, "ground_state": {"method": "r²SCAN+U", "program": "dft", "energy_above_hull_meV_per_atom": 51}, "notes_on_the_results": {"notes": ["By their coarse meshes of k-points, the list's energies can be several meV off.", "The magnetic order is undecided, since the lowest states are too close to rank with confidence. One of them has opposed spins and no net moment, and the values are for another. The pairs that O bridges at over 140° are Ni–O–Ni at 3.75 Å (169°).", "This is the lowest state found from six collinear starts. The list's distances and energies, per Ni, are from rougher runs with fewer k-points, on the structure relaxed from parallel spins. With the two compared states relaxed and with the full k-points, the best other state lies 3.1 meV per Ni higher. The list leaves out the state without moments, which lies at +512.", "The Ni ions lie on a symmetry axis and, by a rough count from the net moment, may have their d level partly filled, and no run started from a Jahn–Teller distortion that alternates from ion to ion. So r²SCAN+U could have missed a gap that needs such a distortion, or an order of the orbitals or charges.", "The electrons with a U may settle in several states, and this is the lowest that a search found in this cell.", "It is a half-metal, with its gap in the minority spin.", "The crystal comes out as a metal with its U, which suits insulators: a U favours moments, and an order of charges or orbitals that would open a gap can be missed."]}}